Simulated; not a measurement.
{"formula": "Yb(CH3ON)2(HCO2)3", "space_group": "C2", "property": "effective masses", "method": {"name": "r²SCAN without spin–orbit coupling or phonons, as the bare bands' conductivity masses, averaged over each edge's carriers at 300 K", "program": "The DFT code and BoltzTraP2 26.3.1"}, "notes": ["A carrier's mass is the harmonic mean over directions.", "The distance to the next band is the least at one k-point, among the states within 0.1 eV of the edge.", "A density-of-states mass is that of one band with both spins which would hold as many carriers.", "Spin–orbit coupling on its heavy atoms can change the masses markedly.", "The moments are held in their order, which a real crystal may have lost at 300 K. Another order, even of nearly the same energy, can halve or double a heavy mass.", "Values are capped at 50 mₑ. A heavier mass is only rough, and the interpolation's noise can make it far too light.", "Coordinates of k are in the reciprocal axes of the conventional cell.", "The remaining notes are on the crystal's structure and ground state.", "Another structure of this formula may hold other molecules, as an isomer does, and then isn't a form of the same compound.", "r²SCAN binds trivalent Yb too weakly, by about 0.6 eV for each Yb atom beyond its usual error, and divalent YbCl₂ by 0.4, in our tests against measurement. It also puts Yb's filled 4f levels too high, which narrows the gap of a compound of divalent Yb or closes it.", "Beside the open 4f shell of trivalent Ce, Eu or Yb, the gap in r²SCAN usually opens at the 4f levels, and was 4 to 8 times too narrow in our tests on five oxides.", "With spin–orbit coupling a gap in r²SCAN is usually too narrow, so it needn't be nearer the real one than the gap without.", "r²SCAN can choose the wrong magnetic order, or give one to a crystal that really has none."], "caution": "Some of these results are doubtful; see the notes after them.", "structure": {"cell": {"a": 11.187, "b": 7.054, "c": 6.477, "beta": 108.84}, "sites": [["N", "4c", 0.1513, 0, 0.9656], ["H", "2a", 0, 0.3983, 0], ["H", "4c", 0.0088, 0.0279, 0.6802], ["H", "4c", 0.1248, 0.8628, 0.9671], ["H", "4c", 0.1884, 0.8394, 0.3771], ["H", "4c", 0.2212, 0.0567, 0.0934], ["Yb", "2b", 0, 0.4819, 0.5], ["C", "2a", 0, 0.553, 0], ["C", "4c", 0.0874, 0.1032, 0.7976], ["C", "4c", 0.239, 0.7748, 0.5363], ["O", "4c", 0.0047, 0.6368, 0.8307], ["O", "4c", 0.111, 0.2718, 0.7687], ["O", "4c", 0.1473, 0.3133, 0.3742], ["O", "4c", 0.1758, 0.6655, 0.6162]], "relaxed_in": "r²SCAN", "starting_structure": "a measured one from the Crystallography Open Database"}, "values": {"electron_mass_mₑ": 50, "electron_masses_by_direction_mₑ": {"at 3° from a": 24, "along b": "over 50", "at 3° from the normal to the ab plane": "over 50"}, "electron_density_of_states_mass_mₑ": 13, "effective_density_of_conduction_states_at_300_K_per_cm3": 1.2e+21, "conduction_bottom_at": "zone-boundary point k = (1, 0, 0)", "distance_to_the_next_conduction_band_of_its_spin_eV": 4.1, "distance_to_the_conduction_bottom_of_the_other_spin_eV": 4.13, "hole_mass_mₑ": 7.3, "hole_masses_by_direction_mₑ": {"at 22° from the normal to the ab plane": 3.4, "along b": 15, "at 3° from [10−1]": 20}, "hole_density_of_states_mass_mₑ": 4.8, "effective_density_of_valence_states_at_300_K_per_cm3": 2.7e+20, "valence_top_at": "zone-boundary point k = (1, 0, −0.5)", "distance_to_the_next_valence_band_of_its_spin_eV": 0.02, "distance_to_the_valence_top_of_the_other_spin_eV": 0.08}, "ground_state": {"method": "r²SCAN", "program": "dft", "energy_above_hull_meV_per_atom": 120, "magnetic_order": "ferromagnetic", "kind_of_order_is_decided_in_this_method": false}, "notes_on_the_results": {"notes": ["Electrons, whose edge lies at the zone-boundary point k = (1, 0, 0): 24.5 mₑ at 3° from a, 67 along b and 230 at 3° from the normal to the ab plane, with a harmonic mean of 49.9. Their density-of-states mass, that of one band with both spins which would hold as many carriers as all their valleys do, is 13.1 mₑ. At the edge's own wavevector, the next band of its spin lies 4.26 eV higher. Among the states within 0.1 eV of the edge, that vertical distance falls to about 4.10 eV. The other spin's edge lies about 4.13 eV higher.", "The gap of these bands, 0.88 eV, is well under HSE06's, 4.45, so their edges may be other states than the real ones, or have other shapes.", "The remaining notes are on the crystal's structure and ground state.", "Another structure of this formula, a measured one (COD 1562665) in space group C222_1, lies 7 meV per atom below the crystal.", "The magnetic order is undecided, since the lowest states are too close to rank with confidence."], "on_the_method": {"known_error": "We have no test on magnets or on bands as narrow as its electrons' and holes', whose masses depend strongly on the functional, and whose real carriers often hop as small polarons."}}, "run_times": {"this_property": ["r²SCAN single point with band energies, 4 runs (25 atoms, 6×6×6 k-mesh, spin-polarised): from 40 s (bands at 76 k-points) to 76 s (bands at 230 k-points) on 16 vCPUs (AMD EPYC), summing to 4.3 min.", "BoltzTraP2, band interpolation and Boltzmann transport (25 atoms, 9 bands, 266 irreducible k-points): 5 s on 4 vCPUs (AMD EPYC).", "Together these used 69 vCPU-minutes."]}}